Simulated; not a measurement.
{"formula": "CsTl2BS3", "space_group": "P2_1/m", "property": "relaxed structure and formation energy", "method": {"name": "r²SCAN+rVV10", "program": "our DFT code", "known_error": "On compounds with a large volume per atom in our tests, it missed measured formation enthalpies by 0.06 eV per atom and volumes by 1.7% on average. Its competing phases and elements may have used any of our builds. Put on one zero, their energies agreed within 0.13 meV per atom in nine of ten, but about one magnetic run in fifty ended in another state."}, "notes": ["A learned potential took the relaxation's first steps, and DFT finished it. No distortion of lower symmetry was looked for, except any that an order of spins or orbitals brings, so the crystal may be unstable against one.", "The values with spin–orbit coupling rest on a further run, with no atom moved. All the others leave it out. In our tests on six compounds, our DFT code and VASP differed by 0.01 eV per atom on average in the coupling's effect on the formation energy.", "The hull is built from a list of measured and predicted phases of these elements, in the same method. Most of those were relaxed by a learned potential and then loosely by DFT, which in a few left the potential's cell as it was.", "Without spin–orbit coupling, which lowers free atoms of Tl, Pb, Bi and Po, the cohesive energy is too high.", "A label such as S1 counts that element's sites, in the structure's order.", "Our list of phases has no other structure of this formula, so none was compared.", "The gap in r²SCAN+rVV10 is typically 20 to 30% too narrow, by our tests.", "With spin–orbit coupling a gap in r²SCAN+rVV10 is usually too narrow, so it needn't be nearer the real one than the gap without."], "values": {"formation_energy_eV_per_atom": -0.788, "energy_above_hull_meV_per_atom": 0, "cohesive_energy_eV_per_atom": 3.79, "band_gap_eV": 2.09, "gap_is_direct": false, "least_direct_gap_eV": 2.16, "density_g_per_cm3": 5.59, "volume_Å3_per_atom": 27.51, "magnetic_order": "none", "formation_energy_with_spin_orbit_eV_per_atom": -0.751, "band_gap_with_spin_orbit_eV": 1.87, "least_direct_gap_with_spin_orbit_eV": 1.94, "dimensions_of_bonding": 3, "is_polar": false, "nearest_neighbours_Å": {"B–S": 1.81, "Tl–S": 2.99, "Cs–B": 3.37}, "neighbours": {"Cs": "1 B at 3.37 Å, 8 S at 3.46 to 3.86 Å and 6 Tl (2 at 4.02, 2 at 4.08 and 2 at 4.11 Å) [1 more B at 3.96 Å]", "Tl": "5 S at 2.99 to 3.59 Å, 2 Tl at 3.53 and 3.66 Å and 3 Cs (1 at 4.02, 1 at 4.08 and 1 at 4.11 Å) [1 more S at 3.88 Å]", "B": "3 S (2 at 1.81 and 1 at 1.83 Å) and 1 Cs at 3.37 Å", "S1": "1 B at 1.83 Å, 4 Tl (2 at 2.99 and 2 at 3.41 Å) and 2 Cs at 3.46 and 3.69 Å", "S2": "1 B at 1.81 Å, 2 Tl at 2.99 and 3.17 Å and 3 Cs (1 at 3.47, 1 at 3.50 and 1 at 3.86 Å)"}, "shortest_distances_of_other_pairs_Å": {"Tl–B": 3.39}, "lowest_mixture_of_other_formulas": [{"formula": "CsBS2", "space_group": "I4_1/acd", "share_of_atoms": 0.571, "formation_energy_eV_per_atom": -1.038, "structure_is_from": "OQMD"}, {"formula": "Tl2S", "space_group": "P3", "share_of_atoms": 0.429, "formation_energy_eV_per_atom": -0.418, "structure_is_from": "the Materials Project"}], "energy_above_that_mixture_meV_per_atom": -15}, "structure": {"cell": {"a": 5.681, "b": 9.745, "c": 6.987, "beta": 95.23}, "sites": [["Cs", "2e", 0.2017, 0.25, 0.0453], ["Tl", "4f", 0.2594, 0.5424, 0.6467], ["B", "2e", 0.5966, 0.25, 0.7141], ["S", "2e", 0.3359, 0.25, 0.5389], ["S", "4f", 0.2844, 0.5861, 0.2001]], "relaxed_in": "r²SCAN+rVV10", "before_relaxation": {"source": "a calculated one, made by putting other elements into a structure from the Materials Project or the Crystallography Open Database and relaxing it with the learned potential PET-OMat", "space_group": "P2_1/m", "cell": {"a": 6.099, "b": 9.961, "c": 7.221, "beta": 97.38}, "sites": [["Cs", "2e", 0.1817, 0.25, 0.0316], ["Tl", "4f", 0.2698, 0.5395, 0.6303], ["B", "2e", 0.5818, 0.25, 0.7083], ["S", "2e", 0.3339, 0.25, 0.5341], ["S", "4f", 0.3001, 0.5895, 0.2085]]}}, "notes_on_the_results": {"notes": ["Through its 5 S, Tl shares a face with 1 Tl, edges with 1 Tl and 2 B, and corners with 6 Tl (Tl–S–Tl 73 to 145°) and 1 B. Through its 3 S, B shares edges with 4 Tl, and corners with 2 Tl. That count leaves out Cs.", "The formation energy is relative to bcc Cs, hcp Tl, α-rhombohedral B and orthorhombic S₈.", "No moments survive from a start with parallel spins.", "The band gap is indirect, from a point near k = (0.43, 0, 0.45) to a point near k = (0.03, 0, 0.43). The least direct gap lies at the zone-boundary point k = (0, 0, 0.5). Here k is in the reciprocal axes of the conventional cell."]}, "run_times": {"relaxation_and_ground_state": ["The learned potential PET-MAD, first guess at the structure, which DFT may not use (14 atoms): 10 s on 4 vCPUs (Intel Xeon).", "Our DFT code, r²SCAN+rVV10 single point, 3 runs (14 atoms): from 6 s (18 k-points) to 42 s (120 k-points) on 4 vCPUs, summing to 70 s.", "Our DFT code, r²SCAN+rVV10 relaxation (14 atoms, 24 k-points, 7 steps): 14 s on 4 vCPUs (AMD EPYC).", "Our DFT code, r²SCAN+rVV10 single point with band energies, 3 runs (14 atoms, 24 k-points): from 11 s (bands at 20 k-points) to 21 s (bands at 39 k-points) on 4 vCPUs, summing to 53 s.", "Our DFT code, r²SCAN+rVV10+SOC single point with band energies (14 atoms, 18 k-points, bands at 15 k-points): 8 s on 16 vCPUs (AMD EPYC).", "Our DFT code, r²SCAN+rVV10+SOC single point with band energies (14 atoms, 18 k-points, with a search for the band edges over many further k-points): 3 s on one H100 GPU.", "Together these used 12 vCPU-minutes and 3 s of an H100."]}}